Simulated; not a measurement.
{"material": "amorphous As₃₂Ge₃₀Te₃₈", "nominal_atomic_percent": {"As": 32.0, "Ge": 30.0, "Te": 38.0}, "how_its_cells_were_made": "A learned potential (a NEP) cooled 6 melts of about 100 atoms (starting temperature 1200 K) at 0.7 K/ps, under 0.3 GPa, and another, PET-MAD, annealed them. VASP, in r²SCAN+rVV10 without spin, then relaxed each glass's atoms and volume at 0 K. The melts were cooled under a load, which was chosen to bring six trial glasses near their measured densities. So fast a quench leaves more disorder than a real glass has, and the composition may really crystallise or unmix.", "cell": "Number 6 of 6. One cell's values scatter about the glass's.", "atoms_in_the_cell": {"As": 32, "Ge": 30, "Te": 38}, "structure": {"method": "A learned potential's quench, last relaxed in r²SCAN+rVV10 by our DFT code.", "cubic_cell_side_angstrom": 14.346, "positions_angstrom": {"As": [[8.48, 11.79, 3.03], [8.95, 11.47, 12.42], [0.65, 3.23, 8.53], [3.51, 2.35, 12.47], [14.18, 4.56, 6.54], [1.94, 8.08, 11.62], [0.93, 9.15, 9.63], [0.47, 11.36, 10.5], [3.72, 9.61, 3.76], [7.31, 11.18, 5.11], [2.09, 1.14, 6.17], [11.97, 9.83, 1.93], [5.23, 7.26, 13.01], [9.82, 14.17, 5.95], [6.98, 10.26, 13.43], [9.4, 2.1, 6.74], [12.93, 1.82, 4.45], [7.88, 1.1, 13.1], [10.31, 9.58, 7.6], [6.32, 0.33, 11.37], [12.91, 1.93, 8.46], [14.28, 11.06, 12.93], [6.53, 12.28, 0.53], [1.2, 7.16, 0.81], [13.55, 14.27, 9.76], [8.72, 13.28, 14.08], [9.02, 7.37, 5.41], [10.86, 3.11, 5.03], [9.22, 5.68, 7.23], [3.99, 4.99, 12.69], [1.42, 11.61, 5.33], [4.21, 3.6, 8.05]], "Ge": [[0.02, 3.93, 3.51], [3.25, 5.71, 8.64], [7.67, 13.12, 6.61], [9.92, 7.42, 8.83], [2.38, 5.74, 10.95], [1.6, 0.86, 12.43], [7.03, 6.09, 11.87], [12.7, 13.82, 3.49], [13.99, 0.91, 6.46], [1.64, 9.64, 0.24], [13.81, 5.75, 13.86], [3.92, 5.92, 4.43], [4.31, 8.39, 11.08], [9.12, 14.14, 3.56], [2.81, 12.3, 10.58], [2.76, 5.23, 0.5], [11.63, 5.08, 6.45], [12.98, 8.69, 10.33], [6.92, 7.04, 1.56], [13.43, 0.52, 12.2], [4.91, 11.59, 4.68], [12.47, 7.58, 2.89], [1.99, 13.82, 4.33], [11.45, 7.07, 5.04], [5.18, 13.73, 13.42], [10.09, 7.08, 13.59], [9.81, 3.27, 2.61], [7.12, 2.36, 5.76], [7.91, 12.87, 10.7], [9.72, 1.7, 11.59]], "Te": [[0.74, 3.54, 0.68], [10.87, 0.65, 1.81], [12.76, 8.88, 12.94], [7.42, 1.82, 3.15], [4.36, 13.68, 3.26], [6.67, 4.17, 10.07], [9.03, 8.88, 0.97], [0.16, 10.81, 2.2], [12.1, 6.36, 9.76], [2.68, 12.86, 13.24], [9.48, 3.98, 10.44], [0.71, 7.05, 3.37], [7.43, 11.44, 8.59], [13.76, 12.61, 6.72], [4.16, 9.9, 1.22], [12.25, 12.79, 13.22], [4.55, 1.6, 0.33], [10.75, 10.84, 4.09], [12.61, 8.89, 6.52], [8.2, 5.09, 14.03], [2.41, 3.11, 4.5], [5.79, 4.67, 6.25], [11.45, 10.71, 9.65], [8.43, 8.12, 10.91], [11.88, 2.48, 12.91], [1.2, 6.68, 7.19], [0.64, 0.26, 2.26], [5.21, 10.78, 11.38], [10.01, 14.2, 9.79], [4.76, 4.77, 2.12], [11.73, 5.68, 1.25], [3.57, 11.74, 6.96], [1.81, 0.47, 9.78], [5.81, 0.55, 7.06], [0.24, 4.27, 10.93], [4.83, 7.78, 8.57], [5.71, 8.02, 4.33], [8.26, 5.61, 3.59]]}}, "density": {"method": "The volume that VASP's r²SCAN+rVV10 gave after the learned potential's quench.", "known_error": "It was about 4% under the measured density in 32 chalcogenide glasses and films.", "g_per_cm3": 5.3}, "thermal_conductivity": {"method": "Calculated by the harmonic theory of Allen and Feldman, in r²SCAN+rVV10 without spin, by our plane-wave PAW DFT code. That relaxed the cell's atoms again at its volume, to 0.003 eV/Å, and found its force constants by perturbation theory, at 300 eV and Γ. They were interpolated to 4×4×4 wavevectors. The long-ranged forces of the Born charges are left out in this cell, where the filled and empty levels at that k-point, which may be a defect's, lie within 0.5 eV, and the levels there are smeared by 0.05 eV. A mode's diffusivity sums its couplings to the others by the heat flux, and we gave that sum's delta function a Gaussian's standard deviation of 0.37 meV, which is four spacings of the lower half of the modes. The modes have Bose–Einstein statistics, and the structure is frozen at every temperature. Anharmonicity, the long free paths of sound waves, any electrons' heat and a film's interfaces are left out.", "known_error": "It usually reads low, and it failed its check on changes. For about 35 chalcogenide glasses and films at room temperature, it gave a median of about 0.75 of the measured value, and 0.6 to 1.15 for eight in ten. Most bulk selenides read about 0.7, as did Ge₂Sb₂Te₅, the best-measured film, while one laboratory's films and two Te-rich glasses mostly read high. It followed the changes among bulk Ge–Ga–Se glasses, but among like tellurides it did worse than assuming none. Other temperatures are unchecked, and many such glasses soften or crystallise below 600 K.", "at_300_k_w_per_m_k": 0.157, "along_x_y_and_z_at_300_k_w_per_m_k": [0.17, 0.163, 0.136], "by_temperature_w_per_m_k": {"100 K": 0.144, "150 K": 0.151, "200 K": 0.154, "250 K": 0.156, "300 K": 0.157, "400 K": 0.157, "500 K": 0.158, "600 K": 0.158}}, "run_times": ["r²SCAN+rVV10 relaxation, perturbation theory and Allen–Feldman sums in our DFT code (100 atoms): 908 s on 16 vCPUs (AMD EPYC)."]}